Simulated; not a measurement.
{"formula": "AgScCr2O8·2H2O", "space_group": "P-1", "property": "relaxed structure and formation energy", "method": {"name": "r²SCAN", "program": "dft", "known_error": "On oxides and halides in our tests, it missed measured formation enthalpies by 0.07 eV per atom and volumes by 1% on average. Its competing phases and elements may have used any of our builds. Put on one zero, their energies agreed within 0.13 meV per atom in nine of ten, but about one magnetic run in fifty ended in another state."}, "notes": ["The hull is built from a list of measured and predicted phases of these elements, in the same method. Most of those were relaxed by a learned potential and then loosely by DFT, which in a few left the potential's cell as it was.", "In our tests the cohesive energies of 22 transition metals missed by 0.4 eV per atom on average, and a compound carries its elements' errors in proportion.", "The formation energy leaves out zero-point energy, which matters with so much hydrogen.", "A label such as O1 counts that element's sites, in the structure's order.", "Our list of phases has no other structure of this formula, so none was compared.", "The gap in r²SCAN is typically 20 to 30% too narrow, by our tests."], "values": {"formation_energy_eV_per_atom": -1.716, "energy_above_hull_meV_per_atom": 0, "cohesive_energy_eV_per_atom": 4.58, "band_gap_eV": 1.7, "gap_is_direct": false, "least_direct_gap_eV": 1.79, "density_g_per_cm3": 3.49, "volume_Å3_per_atom": 11.14, "magnetic_order": "none", "dimensions_of_bonding": 3, "is_polar": false, "nearest_neighbours_Å": {"O–H": 0.98, "Cr–O": 1.6, "Sc–O": 2.07, "Ag–O": 2.35}, "neighbours": {"Ag": "8 O (4 at 2.35 to 2.41 and 4 at 2.98 to 2.99 Å) [2 more O at 3.35 Å]", "Sc": "6 O (2 at 2.07, 2 at 2.10 and 2 at 2.11 Å) [ScO₆ octahedron]", "Cr": "4 O at 1.60 to 1.69 Å [CrO₄ tetrahedron]", "O1": "1 Cr at 1.69 Å, 1 Sc at 2.10 Å and 1 Ag at 2.35 Å", "O2": "2 H at 0.98 Å (113° apart) and 1 Sc at 2.11 Å", "O3": "1 Cr at 1.62 Å and 1 Ag at 2.41 Å (Cr–O–Ag 137°)", "O4": "1 Cr at 1.67 Å, 1 Sc at 2.07 Å (Cr–O–Sc 148°) and 1 Ag at 2.98 Å", "O5": "1 Cr at 1.60 Å and 1 Ag at 2.99 Å (Cr–O–Ag 100°)", "H1": "1 O at 0.98 Å, facing 1 O at 1.78 Å (O–H···O 156°)", "H2": "1 O at 0.98 Å, facing 1 O at 1.73 Å (O–H···O 157°)"}, "shortest_distances_of_other_pairs_Å": {"Sc–Cr": 3.46, "Ag–Cr": 3.47, "Ag–Sc": 3.66, "Cr–Cr": 3.97}, "lowest_mixture_of_other_formulas": [{"formula": "Sc2Cr3O12", "space_group": "R32", "share_of_atoms": 0.472, "formation_energy_eV_per_atom": -2.385, "structure_is_from": "our own calculations"}, {"formula": "H2O", "space_group": "Cmc2_1", "share_of_atoms": 0.333, "formation_energy_eV_per_atom": -1.045, "structure_is_from": "the Materials Project"}, {"formula": "Ag2CrO4", "space_group": "Pnma", "share_of_atoms": 0.194, "formation_energy_eV_per_atom": -1.17, "structure_is_from": "the Materials Project"}], "energy_above_that_mixture_meV_per_atom": -14}, "measured": ["Measured at an unlisted temperature: a = 5.586 Å, b = 6.054 Å, c = 7.432 Å, α = 110.74°, β = 90.21° and γ = 117.34° (source paper unknown; COD 7245902). The relaxed volume is 2.0% smaller. In the measured cell, the relaxed fractional coordinates put every atom but H within 0.09 Å of its measured place, and every H within 0.28 Å. A measured place of H is often rough, above all where it was found with X-rays, which hardly see H and put it too near the atom that it is bonded to.", "Measured: volume 11.36 Å³/atom (diffraction)."], "structure": {"cell": {"a": 5.585, "b": 6.04, "c": 7.32, "alpha": 110.95, "beta": 90.16, "gamma": 117.43}, "sites": [["Ag", "1a", 0, 0, 0], ["Sc", "1b", 0, 0, 0.5], ["Cr", "2i", 0.3647, 0.7627, 0.1825], ["O", "2i", 0.1744, 0.9201, 0.2474], ["O", "2i", 0.2196, 0.4201, 0.5613], ["O", "2i", 0.2153, 0.4786, 0.2118], ["O", "2i", 0.319, 0.0367, 0.6759], ["O", "2i", 0.3883, 0.7025, 0.9539], ["H", "2i", 0.2415, 0.493, 0.459], ["H", "2i", 0.2938, 0.5633, 0.697]], "relaxed_in": "r²SCAN", "before_relaxation": {"source": "a measured one from the Crystallography Open Database", "space_group": "P-1", "cell": {"a": 5.586, "b": 6.054, "c": 7.432, "alpha": 110.74, "beta": 90.21, "gamma": 117.34}, "sites": [["Ag", "1a", 0, 0, 0], ["Sc", "1b", 0, 0, 0.5], ["Cr", "2i", 0.3719, 0.7725, 0.1865], ["O", "2i", 0.1839, 0.9338, 0.2574], ["O", "2i", 0.2225, 0.4229, 0.5674], ["O", "2i", 0.2265, 0.4918, 0.2194], ["O", "2i", 0.3067, 0.0298, 0.6809], ["O", "2i", 0.3814, 0.7046, 0.9579], ["H", "2i", 0.21, 0.49, 0.488], ["H", "2i", 0.245, 0.537, 0.672]]}}, "notes_on_the_results": {"notes": ["DFT reaches this structure both by itself and after a learned potential has taken the relaxation's first steps. No distortion of lower symmetry was looked for, except any that an order of spins or orbitals brings, so the crystal may be unstable against one.", "Through its 8 O, Ag shares edges with 2 Sc and 2 Cr, and corners with 4 Cr. Through its 6 O, Sc shares edges with 2 Ag, and corners with 4 Cr. Through its 4 O, Cr shares an edge with 1 Ag, and corners with 2 Ag and 2 Sc.", "The formation energy is relative to fcc Ag, hcp Sc (ferromagnetic in r²SCAN, unlike the real metal; the moments lower that metal by about 40 meV per Sc atom), antiferromagnetic bcc Cr, O₂ molecules and H₂ molecules.", "No moments survive from a start with parallel spins.", "The band gap is indirect, from the zone-boundary point k = (0.5, −0.5, 0.5) to a point near k = (0, 0.33, 0.23). The least direct gap lies at a point near k = (−0.01, 0.31, 0.3). Here k is in the reciprocal axes of the conventional cell."]}, "run_times": {"relaxation_and_ground_state": ["r²SCAN single point, 3 runs (18 atoms): from 8 s (48 k-points, spin-polarised) to 12 s (210 k-points) on 16 vCPUs (AMD EPYC), summing to 30 s.", "r²SCAN relaxation, 3 runs (18 atoms, 48 k-points): from 6 s (2 steps) to 13 s (8 steps) on 16 vCPUs (AMD EPYC), summing to 29 s.", "r²SCAN single point with band energies, 3 runs (18 atoms, 48 k-points): from 6 s (bands at 45 k-points) to 7 s (bands at 52 k-points) on 16 vCPUs (AMD EPYC), summing to 20 s.", "Together these used 21 vCPU-minutes."]}}